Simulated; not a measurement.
{"formula": "RbAgYCl6", "space_group": "C2", "property": "magnetic ordering temperature, exchange couplings and magnons", "method": {"name": "r²SCAN+rVV10 fit to collinear orders' energies, with a classical Monte Carlo", "program": "The DFT code and UppASD 6.0.2", "known_error": "Our tests had too few crystals with such spins to give its error."}, "notes": ["These values belong to the calculated collinear order, which may well not be the real one, and another order would have others.", "The couplings are from the energies of collinear orders, with the relaxed crystal held. 12 runs were made, in cells of up to 36 atoms. The k-meshes have 18 to 40 points.", "The Curie–Weiss temperature is much rougher than an ordering temperature, and can have the wrong sign where couplings compete.", "With the same couplings, quantum spins S would have mean-field and Curie–Weiss temperatures (S + 1)/S times as large as these classical ones.", "The remaining notes are on the crystal's structure and ground state.", "Without a U, the gap in r²SCAN+rVV10 of a compound with moments on an open d shell can be several times too narrow.", "r²SCAN+rVV10 can choose the wrong magnetic order, or give one to a crystal that really has none."], "caution": "Some of these results are doubtful; see the notes after them.", "values": {"neel_temperature_K": null}, "structure": {"cell": {"a": 7.082, "b": 11.212, "c": 7.099, "beta": 94.46}, "sites": [["Rb", "2a", 0, 0, 0], ["Ag", "2b", 0, 0.3153, 0.5], ["Y", "2b", 0, 0.6617, 0.5], ["Cl", "4c", 0.124, 0.4749, 0.7139], ["Cl", "4c", 0.1815, 0.7952, 0.7456], ["Cl", "4c", 0.1865, 0.163, 0.6877]], "relaxed_in": "r²SCAN+rVV10", "starting_structure": "a calculated one from the Alexandria database"}, "ground_state": {"method": "r²SCAN+rVV10", "program": "dft", "energy_above_hull_meV_per_atom": 71, "magnetic_order": "antiferromagnetic", "kind_of_order_is_decided_in_this_method": false}, "notes_on_the_results": {"notes": ["The fit is too poor for any of the figures below to be given as a value. Such a misfit comes from couplings of more than two spins, from orbitals that are filled differently in different orders, or from longer couplings than could be fitted.", "They are fitted to E = −Σ J e·e over pairs of unit vectors, so a positive J favours parallel spins. There are 3 couplings, out to 7.1 Å, which take in those of longer bonds. Of the couplings, 2 are too small to tell from none, and taken as none. The fit misses the energies by 0.09 meV per spin, where those energies span 0.35 meV per spin. The spins are Ag 1.0 μB, by the orders' net moments. Divalent silver is like divalent copper, for which KCuF₃ came out over four times too warm, and it has hardly been tested here.", "The chief couplings in meV, each with the first atom's number of such neighbours and how their spins lie: Ag–Ag −0.09 (2 at 7.10 Å, opposed).", "All of one atom's couplings add up to: Ag +0.17 meV. In such a sum each counts as positive where it favours this order. In the model, parallel spins lie 0.17 meV per spin above this order, with the structure held.", "In the model this order is stable against every small turn, so no spiral, canting or other order lies lower.", "In a classical Monte Carlo (UppASD) it orders at 0.02 K, against 0.67 K in mean field. Its couplings of over a twentieth of the strongest join the spins only into chains. The Monte Carlo's figure then rests on what little holds the order together, and on the shape of the sample that was simulated, so it isn't given as a value. Whether and where the real crystal orders would also depend on quantum fluctuations and on the anisotropy, which is left out. The Curie–Weiss temperature is −0.67 K for these classical spins.", "Magnons, by UppASD's linear spin-wave theory without anisotropy: their band is 0.35 meV wide, and long waves travel at 0.37 km/s in the fastest direction. The long waves' speed in the slowest direction couldn't be settled.", "The remaining notes are on the crystal's structure and ground state.", "The magnetic order is undecided, since the lowest states are too close to rank with confidence.", "The gap depends on the order: in r²SCAN+rVV10 and on the same k-points, another state, with a net moment of 1.0 μB per formula unit, has a gap that is 0.06 eV narrower."]}, "run_times": {"this_property": ["r²SCAN+rVV10 single point, 12 runs (spin-polarised): from 12 s (18 atoms, 36 k-points) to 75 s (36 atoms, 18 k-points) on 16 vCPUs, summing to 5.4 min.", "UppASD, classical Heisenberg Monte Carlo temperature scan with the model's ground state and spin waves (2 spins and 2 couplings per cell, supercells of some thousands of spins): 19 s on 16 vCPUs (AMD EPYC).", "Together these used 91 vCPU-minutes."]}}